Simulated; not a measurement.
{"material": "amorphous Zr₆₃B₂₂Ti₁₅", "family": "amorphous metals", "design": {"base": "Zr", "second": "B", "second_percent": 22, "third": "Ti", "third_percent": 15, "fourth": null, "fourth_percent": 0}, "nominal_atomic_percent": {"B": 22.0, "Ti": 15.0, "Zr": 63.0}, "method": "One cell of this glass, which learned potentials quenched from the melt and DFT then relaxed. One cell's values scatter about the glass's. So fast a quench leaves more disorder than a real glass has, and the composition may really crystallise or unmix. VASP then calculated the cells in r²SCAN at one k-point, without spin. A cell counts as relaxed if no force is over 0.15 eV/Å. A learned potential proposes how the ions follow a strain, and directions in which it slides are pinned. That can leave one cell's modulus a fifth too high. The moduli are Voigt's averages, an upper bound. Neighbours are counted within the mean of their solid-angle shells (but within 0.4 Å of the sum of their covalent radii for a pair of B or P with B, Si, P or Ge), and their means are over the atoms. The mean bond length averages each kind of bond's median. The formation energy is from the elements' crystals and molecules, whose runs had their own cutoff and k-meshes, with no correction.", "check_against_measurements": {"summary": "Against measurements on amorphous metals, this method's mean error, and its root-mean-square error in a change, were: density 3% high and 9% (31 cases); Young's modulus 9% low and 17% (58 cases, and 2 with no value). Over amorphous materials of all sorts, they were 1% high and 2% for 50 bond lengths, and 1% high and 13% for 53 coordination numbers. No formation energy or thermal conductivity was compared. Magnetisations were compared almost only for alloys rich in Fe, Co and Ni. The spins start parallel, so a dilute alloy can keep a moment here and really be no ferromagnet, as Co₄₅Y₅₅ did, with 0.12 T.", "properties": {"density": {"bar": "missed, with an error in a change of 9%, against a bar of 5.5% and 80% for predicting no change", "least_change_taken_as_resolved": "10%"}, "Young's modulus": {"bar": "missed, with an error in a change of 17% (20% among films), against a bar of 11% and 81% for predicting no change", "least_change_taken_as_resolved": "22%"}}}, "caution": "Some of these results are doubtful; see the notes after them.", "atoms_in_the_cell": {"B": 22, "Ti": 15, "Zr": 63}, "density_g_per_cm3": 5.979, "mean_coordination": 11.68, "mean_bond_length_angstrom": 2.959, "formation_energy_ev_per_atom": -0.113, "failures": ["It gave no elastic constants. The learned potential, which proposes the ions' moves, kept sliding into other minima."], "structure_from_the_learned_potential": {"cubic_cell_side_angstrom": 12.324, "positions_angstrom": {"B": [[8.33, 4.443, 5.33], [10.663, 11.397, 7.792], [9.472, 7.8, 7.762], [4.525, 8.428, 7.646], [11.829, 2.583, 1.173], [0.459, 8.438, 2.714], [5.285, 4.043, 5.721], [5.6, 1.991, 9.221], [0.25, 11.754, 11.813], [8.402, 7.359, 3.084], [9.137, 2.532, 10.963], [0.783, 11.158, 5.749], [6.944, 3.998, 6.292], [11.577, 9.209, 1.715], [0.744, 2.556, 2.368], [6.518, 5.55, 9.449], [0.13, 3.759, 10.311], [3.017, 11.708, 2.436], [1.223, 4.937, 6.637], [9.13, 0.977, 11.694], [12.193, 5.464, 10.533], [8.413, 1.542, 3.494]], "Ti": [[2.356, 6.909, 7.233], [1.748, 5.018, 9.328], [11.648, 10.031, 3.942], [5.832, 6.453, 11.746], [3.722, 2.343, 4.741], [1.169, 3.273, 4.851], [9.626, 12.078, 3.887], [1.165, 3.817, 12.255], [3.294, 5.665, 12.272], [3.873, 2.289, 11.893], [7.358, 3.185, 8.746], [3.967, 11.956, 4.545], [1.755, 2.188, 9.949], [10.776, 7.27, 2.535], [0.37, 2.956, 7.678]], "Zr": [[9.524, 0.778, 9.142], [1.387, 10.286, 1.37], [2.176, 10.716, 10.76], [4.003, 7.2, 9.683], [5.586, 1.871, 6.751], [8.463, 5.594, 7.613], [7.429, 12.24, 1.718], [10.886, 4.535, 5.579], [6.484, 9.27, 0.3], [5.849, 7.008, 2.241], [1.728, 0.967, 0.677], [7.147, 9.265, 4.231], [8.892, 5.014, 2.933], [3.157, 3.459, 7.417], [4.774, 4.053, 10.147], [8.707, 2.154, 6.104], [10.832, 2.373, 3.554], [10.37, 7.045, 10.178], [10.379, 3.837, 9.184], [11.002, 12.111, 1.356], [1.161, 0.359, 3.688], [5.273, 5.725, 7.419], [11.452, 1.637, 11.287], [10.731, 4.634, 12.306], [2.56, 7.05, 2.512], [8.95, 2.487, 1.16], [6.975, 12.231, 8.536], [3.62, 8.491, 0.115], [8.007, 4.706, 11.121], [11.695, 6.308, 7.72], [2.557, 9.858, 7.627], [3.393, 5.266, 4.834], [9.446, 9.849, 8.972], [2.995, 3.624, 2.261], [5.93, 4.061, 1.057], [6.721, 6.119, 4.857], [0.534, 7.01, 4.922], [0.97, 8.003, 9.77], [6.986, 8.382, 7.135], [0.444, 7.154, 0.257], [2.096, 9.746, 4.382], [3.971, 0.328, 9.223], [2.161, 0.602, 6.695], [6.617, 3.082, 3.923], [11.277, 9.762, 11.61], [6.763, 1.533, 11.287], [6.868, 0.013, 4.675], [9.641, 7.583, 5.3], [5.247, 9.897, 9.686], [4.785, 10.064, 2.637], [4.47, 11.605, 12.313], [7.498, 7.71, 9.928], [0.076, 4.852, 2.567], [11.85, 9.426, 6.978], [5.192, 10.747, 6.72], [8.962, 10.727, 6.299], [8.476, 11.044, 11.482], [0.207, 11.79, 9.046], [8.639, 7.141, 0.547], [4.731, 1.158, 2.112], [11.437, 0.551, 6.14], [4.387, 8.095, 5.264], [9.153, 9.7, 2.103]]}}, "structure_relaxed_by_dft": {"cubic_cell_side_angstrom": 12.301, "positions_angstrom": {"B": [[8.426, 4.29, 5.278], [10.675, 11.483, 7.804], [9.315, 7.681, 7.94], [4.474, 8.363, 7.538], [11.805, 2.404, 1.317], [0.514, 8.395, 2.634], [5.267, 3.91, 5.769], [5.688, 1.887, 9.218], [0.197, 11.713, 11.776], [8.385, 7.388, 3.072], [9.004, 2.56, 10.98], [0.885, 11.161, 5.407], [6.985, 3.904, 6.299], [11.496, 9.119, 1.687], [0.788, 2.618, 2.45], [6.438, 5.447, 9.539], [0.055, 3.775, 10.475], [3.028, 11.654, 2.29], [1.137, 5.017, 6.53], [9.018, 0.973, 11.654], [0.071, 5.427, 10.961], [8.442, 1.474, 3.53]], "Ti": [[2.415, 6.911, 7.165], [1.464, 5.147, 9.217], [11.639, 9.992, 3.867], [5.651, 6.328, 11.746], [3.803, 2.362, 4.818], [1.181, 3.205, 4.889], [9.691, 12.076, 4.021], [1.078, 3.732, 0.135], [2.93, 5.647, 11.914], [3.797, 2.34, 11.952], [7.337, 3.224, 8.784], [3.928, 11.962, 4.439], [1.713, 2.337, 9.941], [10.742, 7.279, 2.831], [0.298, 3.035, 7.595]], "Zr": [[9.435, 0.786, 9.157], [1.364, 10.243, 1.225], [2.117, 10.763, 10.653], [3.969, 7.008, 9.599], [5.66, 1.766, 6.81], [8.478, 5.48, 7.577], [7.381, 12.18, 1.733], [10.87, 4.777, 5.476], [6.546, 9.141, 0.239], [5.909, 6.978, 2.253], [1.696, 0.954, 0.632], [7.152, 9.227, 4.275], [8.812, 5.002, 2.778], [3.108, 3.609, 7.358], [4.643, 3.929, 10.096], [8.767, 2.083, 6.194], [10.798, 2.457, 3.617], [10.517, 6.85, 10.153], [10.361, 3.831, 9.211], [10.949, 12.012, 1.384], [1.172, 0.398, 3.567], [5.393, 5.705, 7.36], [11.337, 1.657, 11.346], [10.666, 4.573, 0.14], [2.589, 6.96, 2.325], [8.846, 2.392, 1.231], [6.929, 12.045, 8.667], [3.665, 8.516, 0.029], [8.008, 4.766, 11.245], [11.614, 6.5, 7.604], [2.492, 9.849, 7.494], [3.442, 5.228, 4.757], [9.466, 9.845, 8.92], [3.008, 3.614, 2.273], [5.902, 3.963, 1.121], [6.934, 6.104, 4.833], [0.628, 7.065, 4.875], [1.025, 8.051, 9.713], [6.96, 8.417, 7.157], [0.294, 7.202, 0.304], [2.192, 9.628, 4.162], [3.879, 0.414, 9.162], [2.136, 0.642, 6.628], [6.677, 3.033, 3.946], [11.229, 9.743, 11.542], [6.665, 1.545, 11.323], [6.885, 12.267, 4.655], [9.651, 7.793, 5.47], [5.073, 9.786, 9.617], [4.873, 10.085, 2.577], [4.474, 11.492, 12.203], [7.535, 7.613, 9.816], [0.124, 4.92, 2.633], [11.935, 9.636, 6.852], [5.106, 10.693, 6.667], [8.868, 10.891, 6.385], [8.512, 11.011, 11.556], [0.162, 11.981, 9.104], [8.983, 7.34, 0.483], [4.768, 1.155, 2.001], [11.564, 0.585, 6.113], [4.463, 7.964, 5.179], [9.129, 9.738, 2.195]]}}, "notes_on_the_results": {"known_limit": "This method's moduli of metallic glasses are probably too high for r²SCAN, because DFT's stresses are taken along the ions' moves that a learned potential proposes. "}, "run_times": ["melt and quench on the learned potential PET-MAD-S 1.6 (with VASP's single points, to correct its pressure), 6 runs (100 atoms): 5,030 to 7,250 s each on 4 vCPUs (AMD EPYC, Intel Xeon).", "r²SCAN relaxation in VASP, 6 runs (100 atoms): 2,132 to 5,038 s each on 16 vCPUs (AMD EPYC).", "r²SCAN elastic constants in VASP, 5 runs (100 atoms): 2,721 to 3,994 s each on 16 vCPUs (AMD EPYC, Intel Xeon).", "r²SCAN elastic constants in VASP, with no result: 625 s on 16 vCPUs (AMD EPYC)."]}